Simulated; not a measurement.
{"formula": "NaClO3", "space_group": "P2_13", "property": "the elastic constants, and the bulk, shear and Young's moduli", "method": {"name": "small strains, starting from the crystal as relaxed in optB88-vdW", "program": "VASP 6.6.1", "run_in": "optB88-vdW", "as_run": ["VASP strained the relaxed crystal, in optB88-vdW."], "in_general": "The cell is strained slightly along each independent direction, its atoms are relaxed, and the elastic constants are read from the stresses, in the ground state's own method and magnetic order. The moduli are Hill's means for a dense polycrystal at 0 K. They say how a perfect crystal gives at first, and nothing of when it yields or breaks. Our DFT code, VASP or ABINIT gives the forces and stresses, and our own scripts fit the constants to them. Outside our DFT code they also relax the atoms, and they correct VASP's stress for its cutoff."}, "notes": ["VASP strained the relaxed crystal, in optB88-vdW."], "values": {"bulk_modulus_in_GPa": 32, "shear_modulus_in_GPa": 17, "Young's_modulus_in_GPa": 42}, "structure": {"cell": {"a": 6.546}, "sites": [["Na", "4a", 0.0692, 0.0692, 0.0692], ["Cl", "4a", 0.415, 0.415, 0.415], ["O", "12b", 0.0028, 0.2013, 0.4046]], "relaxed_in": "optB88-vdW", "starting_structure": "a measured one from the Crystallography Open Database"}, "notes_on_the_results": {"notes": ["Elastic constants in GPa (atoms relaxed under strains of about 1%): C₁₁ = 61.4, C₁₂ = 17.1, C₄₄ = 13.5.", "A polycrystal, by Hill's mean: bulk modulus 31.9 GPa, shear modulus 16.5 GPa, Young's modulus 42.2 GPa, Poisson's ratio 0.28."]}, "run_times": {"this_calculation": ["The learned potential PET-OMat, finite-difference Hessian to precondition DFT's relaxation, 3 runs (20 atoms): 10 to 13 s each on 4 vCPUs (Intel Xeon), summing to 35 s.", "VASP, optB88-vdW relaxation in a fixed cell for the elastic constants, 3 runs (20 atoms, 5×5×5 k-mesh): from 66 s (2 steps) to 4.3 min (3 steps) on 32 vCPUs, summing to 9.4 min.", "Together these used 5.0 vCPU-hours."]}}